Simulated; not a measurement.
{"title": "Electromigration: the electrons' wind on Ni as it jumps into a vacancy of Al3Ni", "method": "Plane-wave PAW DFT, at 570 eV with a Fermi–Dirac smearing of 0.1 eV and no spin–orbit coupling, in a cell of 128 sites at the cold lattice. r²SCAN relaxed this named jump's ends, from shaken starts, and its path, by a nudged elastic band of five images that also tried three routes to the side, and searched its start and top for lower electronic states. Other routes through the crystal weren't searched here. On a spline through that band, and with no further relaxation, 27 images gave self-consistent Hamiltonians on 4×4×4 k-points, which the program projected on s, p and d orbitals on 2×2×2. The highest energy is that of a parabola through the top three. The wind is from our own script, and not from that program. It sets each Hamiltonian into the infinite crystal, solves for the scattered waves at the Fermi level (broadened by 0.06 eV) to all orders, fills them as a current would with one relaxation time for all, and sums their work on the atom and its yielding neighbours. Between images it interpolates the Hamiltonians by a cubic, and takes more points of that wherever the force peaks. PBEsol, RPBE and LAK take the same path, scaled to each one's own volume of the crystal, and start from the same spin state. This is a jump in the bulk, whereas atoms in a thin line mostly move along its boundaries and faces. LAK's energies aren't given.", "our tests": "From cells of 64 sites to ones of 108 or 125, r²SCAN's K changed by 1 to 11% for the own atoms of Al, Cu and Mo, by 9 µΩ·cm (over half of a value near zero) for Rh's, and by 40% for Ni in NiAl. From about 100 sites to twice as many, it changed by 7% for that jump and by 4% for one of Al in CuAl2. Twice as many images changed it by 2% or less for Mn in Cu and Nb in Al3Nb, by 3 and 12 µΩ·cm (17% and nearly all, of values near zero) for Ir in IrAl and Rh in RhSi, and by 6 to 48% for Co in Cu, Rh, Ir, W and Co2Si, whose electronic state seems to switch on the way. A band of 11 images changed it by at most 5% in five crooked jumps, and twice the broadening raised Mo's by 11%. On unrelaxed jumps in PBEsol, a rough second route through the program's own linear response gave the force at the top within about 15% in Cu and Al and 35% in Mo. The single relaxation time is untested, and matters most where electrons and holes nearly cancel.", "lab check": "This method missed its lab check. Against 14 firmly measured effective charges times resistivities, nearly all in noble or simple metals, the main method had the wrong sign in 1 (sodium, whose cold cell distorted), and erred by a factor of 1.7 on average, with a wrong sign counted as tenfold. Against 14 less certain ones it had the wrong sign in 4, and the factor was 3.3. In transition metals its sign was wrong in 3 of 4. Most measurements include the direct force, and laboratories differ severalfold. We found none for Ru, Mo, Rh, Ir, W or a compound.", "host": {"formula": "Al3Ni", "structure": "space group Pnma", "space group": "Pnma (62)", "a, b and c in r²SCAN, Å": [6.581, 7.308, 4.77]}, "jump": {"sites": "from the Ni site to another", "length, Å": 4.07, "in units of a, b and c": [0.26, 0.5, 0.11], "its path, in r²SCAN": "With its copies this jump leads only along chains. By itself it then carries matter only that way, so K along the jump needn't be that of the drift. The path bends 2.1 Å off the straight line. It passes through a well 0.5 eV deep, and so is really more than one hop."}, "result": {"about": "K is the current's work over the whole jump, divided by the jump's length, the charge e and the current density. It's negative where the atom is pushed along the electrons' flow, towards the anode, and K over the metal's resistivity is the wind's part of this jump's effective charge Z*. The field's direct force isn't in it. An element's measured Z* combines all the jumps that carry it through the crystal, and a solute's also has the flow of vacancies around it.", "the wind's coefficient K, in µΩ·cm, for a current along the jump": {"r²SCAN": -295, "PBEsol": -288, "RPBE": -288, "LAK": -305}, "K with the Fermi level 0.05 eV lower and higher, in r²SCAN": [-291, -296], "direction": "As calculated, with the current along the jump, the wind pushes it along the electrons' flow in each method, and their range is 6% of their mean. K's real sign may be the opposite, since this method often had the wrong sign against the few, uncertain measurements in transition metals.", "K for other currents, over the jump's length in their direction, in r²SCAN": {"along a": -427, "along b": -272}, "the size of its mean force at 10 MA/cm², in r²SCAN, eV/µm": 0.29, "the highest energy over the start, with no current, eV": {"r²SCAN": 2.87, "PBEsol": 2.82, "RPBE": 2.58}, "rates": {"about": "The common logarithm of (kT/h) exp(−E/kT), per second, for this jump once the vacancy is there, with the highest energy as E. The prefactor is assumed, so it may be a power of ten or two off. In our tests, larger cells changed such barriers by up to 7%, or by up to about 2.5 powers of ten at 105 °C.", "105 °C": {"r²SCAN": -25.4, "PBEsol": -24.7, "RPBE": -21.5}, "400 °C": {"r²SCAN": -8.3, "PBEsol": -8.0, "RPBE": -6.2}}}, "along the path, in r²SCAN": {"the atom's progress along the jump at each image, Å": [0.02, 0.16, 0.31, 0.46, 0.6, 0.75, 0.89, 1.03, 1.16, 1.29, 1.42, 1.54, 1.66, 1.78, 1.9, 2.02, 2.16, 2.32, 2.5, 2.71, 2.94, 3.17, 3.38, 3.56, 3.73, 3.89, 4.05], "energy at each image, eV": [0.0, 0.32, 1.02, 1.78, 2.38, 2.76, 2.81, 2.55, 2.34, 2.38, 2.6, 2.81, 2.87, 2.87, 2.85, 2.74, 2.53, 2.34, 2.26, 2.31, 2.42, 2.4, 2.23, 1.83, 1.14, 0.37, 0.0], "K in each stretch between images, µΩ·cm": [-135, -249, -461, -697, -763, -545, -205, -79, -125, -256, -448, -474, -313, -146, -79, -123, -190, -218, -233, -281, -331, -387, -429, -325, -157, -54], "its nearest atoms in r²SCAN, Å": {"at the start": ["2 Al at 2.42", "1 Al at 2.43", "2 Al at 2.44", "1 Al at 2.46", "1 Al at 2.47", "1 Al at 2.48", "1 Al at 2.69"], "at the top": ["1 Al at 2.17", "2 Al at 2.20", "1 Al at 2.34", "1 Ni at 2.47"]}, "the whole defect's resistivity, µΩ·cm per at.%": {"by our script, with Ziman's formula, along the jump": {"at the start": 12.1, "at the middle image": 36.8}, "at the start, as a mean over directions": {"by that formula": 14.4, "by the program's own solver, in r²SCAN": 13.4}}}, "series": ["The electrons' wind on the host atoms in conductors for wiring"], "structures, in r²SCAN": {"crystal": {"primitive vectors, Å": [[0.0, 0.0, 4.7698], [6.5805, 0.0, 0.0], [0.0, 7.3082, 0.0]], "atoms, Å": ["Al 0.0608 1.8271 4.3688", "Al 1.1233 3.2417 1.7423", "Al 1.1233 0.4124 1.7423", "Al 2.1669 4.0666 4.1272", "Al 4.4136 3.2417 0.6427", "Al 5.4572 6.8958 3.0276", "Al 4.4136 0.4124 0.6427", "Al 5.4572 4.0666 3.0276", "Al 2.1669 6.8958 4.1272", "Al 3.3511 1.8271 2.786", "Al 6.5197 5.4812 0.4011", "Al 3.2294 5.4812 1.9838", "Ni 5.7259 1.8271 2.1173", "Ni 2.4356 1.8271 0.2676", "Ni 0.8546 5.4812 2.6526", "Ni 4.1449 5.4812 4.5022"], "supercell, in primitive vectors": [[0, -2, 0], [-2, -1, -1], [2, 1, -1]]}, "the jump's two sites, Å": [[5.7259, 1.8271, 2.1173], [7.4351, 5.4812, 2.6526]], "the atom and its nearest at the start, from its first site": ["Ni 0.016 0.013 0.006", "Al -1.29 1.418 -1.471", "Al -0.201 2.248 0.919", "Al 0.931 0.007 2.259", "Al -1.3 -1.411 -1.469", "Al -0.256 -2.232 0.914", "Al 1.983 -1.413 -0.379", "Al -2.363 0.013 0.671", "Al 1.998 1.449 -0.399", "Al 0.911 -0.024 -2.534", "Ni 3.284 -0.016 -1.868", "Ni -3.287 0.001 -1.845", "Al -1.312 1.404 3.287", "Al -1.316 -1.42 3.302", "Al 0.818 3.657 -1.615", "Ni 1.715 -3.655 0.533", "Al 0.791 -3.653 -1.716", "Al 2.915 2.24 1.985", "Al 4.19 0.012 0.676", "Al 3.018 -2.239 2.014"], "the atom and its nearest at the top, from its first site": ["Ni 1.685 0.936 1.44", "Al 0.758 -0.647 2.607", "Al 2.026 1.697 -0.591", "Al 3.171 2.435 2.06", "Al -0.255 2.114 0.872", "Ni 3.341 -0.029 3.005", "Al 4.094 0.087 0.683", "Al 1.787 -1.174 -0.24", "Al 1.898 1.374 4.278", "Al 0.821 3.642 3.097", "Al -1.251 1.34 3.261", "Al 3.038 -2.23 2.036", "Ni 3.226 0.004 -1.872", "Al -0.437 -2.279 0.913", "Ni -0.035 -0.059 4.848", "Al 2.113 -1.444 4.598", "Al 4.078 3.749 -0.167", "Al 5.32 1.431 3.298", "Al -1.211 1.393 -1.493", "Al -2.345 -0.008 0.625"]}, "run_times": ["r²SCAN relaxation of the perfect crystal (16 atoms): 66 s on 8 vCPUs (AMD EPYC).", "r²SCAN relaxations and nudged elastic band in the DFT code (127 atoms): 7,121 s on 16 vCPUs (Intel Xeon 6975P-C).", "r²SCAN single points along a jump, with their models in local orbitals, in the DFT code (127 atoms): 8,302 s on 32 vCPUs (Intel Xeon).", "PBEsol stresses of the perfect crystal, for its volume, in the DFT code (16 atoms): 97 s on 8 vCPUs (AMD EPYC).", "PBEsol single points along a jump, with their models in local orbitals, in the DFT code (127 atoms): 13,123 s on 32 vCPUs (Intel Xeon).", "RPBE stresses of the perfect crystal, for its volume, in the DFT code (16 atoms): 182 s on 8 vCPUs (Intel Xeon).", "RPBE single points along a jump, with their models in local orbitals, in the DFT code (127 atoms): 11,455 s on 32 vCPUs (Intel Xeon).", "LAK stresses of the perfect crystal, for its volume, in the DFT code (16 atoms): 187 s on 8 vCPUs (Intel Xeon).", "LAK single points along a jump, with their models in local orbitals, in the DFT code (127 atoms): 10,935 s on 32 vCPUs (Intel Xeon).", "r²SCAN residual resistivity in the DFT code (127 atoms): 1,607 s on 16 vCPUs (Intel Xeon)."]}